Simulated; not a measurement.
{"molecule": "ZrCl4(PH3)", "what": "The cross section and rate for the ionisation of tetrachloro(phosphine)zirconium by electrons, with its polarisability, in the gas", "formula": "H3Cl4PZr", "ligands": {"PH3": "phosphine"}, "about": "Each species is calculated as one molecule in vacuum, in its lowest form found. Molecules are chosen to fill series, and some have never been made.", "series": ["The ions of MCl4(PH3), in the gas", "The ions of Zr(PH3)X4, in the gas", "The ions of ZrCl4L (L neutral), in the gas"], "method": {"structure": "The lowest form found of the neutral, a singlet, from starts that the learned potential OrbMol-v2 proposed. It was relaxed in ωB97X-D3(BJ), in PySCF.", "cross_section": "The binary-encounter-Bethe (BEB) model of Kim and Rudd (Phys. Rev. A 50, 3954), a formula with no fitted constant, on the binding and kinetic energies of Hartree–Fock orbitals from PySCF 2.15.1. Those are in def2-TZVP. The level with the largest share (95%) of the orbital that ωB97X-D3(BJ)'s ion lacks is moved to ωB97M-V's vertical ionisation energy, as is any that lies above that, and the others keep Hartree–Fock's energies, which are often too deep. The rates depend strongly on those levels, so they're rougher than the peak. It's the total over all the ions that a collision gives, but leaves out excitation followed by autoionisation. Orbitals of like energies are listed together. Atoms beyond Ne have that basis uncontracted, and SBKJC core potentials, after Huo and Kim (Chem. Phys. Lett. 319, 576). Ionisation from those cores is left out.", "on_G₀W₀'s_levels": "The same sum, on ωB97X-D3(BJ)'s orbitals in that basis, with their binding energies from PySCF's G₀W₀ (density-fitted, by analytic continuation), and with no level moved. Each estimates a band of the photoelectron spectrum, without spin–orbit coupling, though beyond about 20 eV a real band often breaks up into satellites. Levels that DFT puts deeper than 40 eV only keep DFT's energies, and are marked so. A level's make-up is Löwdin's, in the free atoms' orbitals.", "dipole_and_polarisability": "ωB97M-V without its VV10 term, in PySCF, with all electrons in x2c-TZVPPall and diffuse functions. The polarisability is the electronic part alone, from the dipole in small static fields."}, "checks_against_measurements": ["On 1 measured peak cross section of a transition metal's compound, BEB on Hartree–Fock's levels is off by 0.30 Å² (2.0%), but that is too few to judge. BEB on G₀W₀'s levels is off by 9.7%.", "The rates, and the cross sections away from the peak, aren't checked.", "On 23 measured first photoelectron bands of transition metals' compounds (mostly closed shells), G₀W₀ is off by a mean of 0.25 eV (2.6%) and at most 0.7 eV, which passes the limit of 5% that was set beforehand. Their deeper levels aren't checked.", "On 16 measured polarisabilities (of hydrides, halides, three metallocenes and OsO4), ωB97M-V is off by a mean of 0.31 Å³ (3.6%), which passes the limit of 6% that was set beforehand, as do its trends. It had no case like this one, so this counts as unchecked."], "vertical_ionisation_energy_eV": {"ωB97M-V": 10.53, "PBE0-D3(BJ)": 10.16, "r²SCAN-D4": 9.92, "B2GP-PLYP-D3(BJ)": 10.4, "CCSD(T)": 10.61}, "Hartree–Fock_orbitals_[binding_eV,kinetic_eV,electrons]": [[11.4, 22.2, 2, "moved to the ionisation energy"], [12.3, 23.7, 4], [12.7, 23.2, 2], [13.2, 22.6, 4], [13.7, 22.2, 6], [14.3, 25.1, 6], [14.8, 20.2, 2], [16.1, 16.6, 4], [25.0, 10.3, 2], [29.1, 16.3, 6], [29.6, 14.7, 2], [43.9, 40.5, 6], [71.4, 27.9, 2]], "BEB_cross_section_Å²": {"12 eV": 0.211, "15 eV": 2.07, "20 eV": 7.23, "30 eV": 13.8, "50 eV": 19.0, "70 eV": 19.9, "100 eV": 19.1, "200 eV": 14.8, "500 eV": 8.52, "1000 eV": 5.12}, "its_peak": {"eV": 70, "Å²": 19.9}, "BEB_rate_coefficient_for_Maxwellian_electrons_m³_per_s": {"kT = 2 eV": {"value": 2.9e-16, "with_the_methods'_highest_and_lowest_ionisation_energies": [2.9e-16, 3.4e-16]}, "kT = 3 eV": {"value": 3.1e-15, "with_the_methods'_highest_and_lowest_ionisation_energies": [3.1e-15, 3.3e-15]}, "kT = 5 eV": {"value": 2.4e-14, "with_the_methods'_highest_and_lowest_ionisation_energies": [2.4e-14, 2.5e-14]}, "kT = 10 eV": {"value": 1.3e-13, "with_the_methods'_highest_and_lowest_ionisation_energies": [1.3e-13, 1.4e-13]}}, "on_G₀W₀'s_levels": {"G₀W₀_levels_[binding_eV,kinetic_eV,electrons,make-up]": [[10.8, 22.7, 2, "56% Cl 3p, 31% P 3p"], [11.4, 24.1, 4, "98% Cl 3p"], [11.8, 23.6, 2, "100% Cl 3p"], [12.3, 23.1, 4, "96% Cl 3p"], [12.6, 22.6, 6, "81% Cl 3p"], [13.1, 25.6, 6, "76% Cl 3p"], [13.7, 19.4, 2, "52% Cl 3p, 28% P 3p"], [15.3, 16.6, 4, "47% H 1s, 45% P 3p"], [22.3, 10.4, 2, "57% P 3s, 36% H 1s"], [24.2, 16.3, 6, "91% Cl 3s"], [24.6, 14.8, 2, "84% Cl 3s"], [38.6, 40.4, 6, "97% Zr 4p"], [62.8, 27.9, 2, "98% Zr 4s", "DFT's"]], "BEB_cross_section_Å²": {"12 eV": 0.316, "15 eV": 3.41, "20 eV": 9.28, "30 eV": 16.7, "50 eV": 22.1, "70 eV": 22.8, "100 eV": 21.7, "200 eV": 16.6, "500 eV": 9.45, "1000 eV": 5.65}, "its_peak": {"eV": 67, "Å²": 22.9}, "BEB_rate_coefficient_for_Maxwellian_electrons_m³_per_s": {"kT = 2 eV": 4.4e-16, "kT = 3 eV": 4.3e-15, "kT = 5 eV": 3.1e-14, "kT = 10 eV": 1.7e-13}, "agreement": "Its first level, at 10.76 eV, is 2% above ωB97M-V's vertical ionisation energy. Its peak is 15% above that on Hartree–Fock's levels, and its rate at kT = 3 eV is 41% above theirs."}, "in_ωB97M-V": {"dipole_moment_D": 4.38, "mean_polarisability_Å³": 18.9}, "atoms_in_ωB97X-D3(BJ)_Å": "Zr 0.000 0.000 0.000; Cl 0.430 1.657 1.589; Cl -0.554 -1.799 1.401; Cl -1.759 0.979 -1.202; Cl 2.078 -0.088 -1.083; P -0.481 -2.009 -1.894; H -0.332 -1.697 -3.256; H -1.756 -2.598 -1.931; H 0.308 -3.170 -1.835", "run_times": ["ωB97X-D3(BJ) relaxations of a neutral species, with its vibrations, and its single points in four functionals and with spin–orbit coupling, and its ions at that structure, its Hartree–Fock orbitals and its dipole in small fields, in PySCF (9 atoms): 684 s on 8 vCPUs (AMD EPYC).", "ωB97X-D3(BJ) single points of a neutral and its cation, with the neutral's Hartree–Fock orbitals and G0W0 levels, in PySCF (9 atoms): 155 s on 8 vCPUs (Intel Xeon)."]}